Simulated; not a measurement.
{"formula": "Cs2Tl2CdF6", "space_group": "C2/m", "property": "refractive index and optical absorption", "method": {"name": "r²SCAN by independent particles, moved to HSE06's gap, without excitons, local fields, phonons or spin–orbit coupling", "program": "dft", "known_error": "In our tests on 54 crystals with direct gaps over 1.2 eV, it missed the refractive index measured below the gap by 3% on average, while Abbe numbers were about a quarter too high, and absorption near the edge was often only half the measured."}, "notes": ["If p, d or f levels of Tl form a band edge, spin–orbit coupling mixes them, which can brighten a weak or forbidden transition, though not one that parity forbids, and can shrink the spread between polarisations.", "The onsets rest on HSE06's gap, which is too narrow in such halides, and leave out excitons, which lower a real edge and so take back part of that error. In our tests on five, that gap lay from 1.5 eV under the measured edge of absorption to 0.3 above it.", "In our tests on five halides of Tl or Pb, HSE06's gap with the coupling was 0.4 to 1.0 eV narrower than the measured one.", "Coordinates of k are in the reciprocal axes of the conventional cell.", "The remaining notes are on the crystal's structure and ground state.", "Without spin–orbit coupling, the gap in r²SCAN of a halide of Tl or Pb is typically about 10% too narrow.", "With spin–orbit coupling a gap in r²SCAN is usually too narrow, so it needn't be nearer the real one than the gap without."], "caution": "Some of these results are doubtful; see the notes after them.", "structure": {"cell": {"a": 7.208, "b": 12.156, "c": 6.392, "beta": 105.51}, "sites": [["Cs", "4g", 0, 0.3426, 0], ["Tl", "4h", 0, 0.1564, 0.5], ["Cd", "2a", 0, 0, 0], ["F", "4i", 0.1689, 0, 0.7373], ["F", "8j", 0.1773, 0.1335, 0.1908]], "relaxed_in": "r²SCAN", "starting_structure": "a calculated one from the Alexandria database"}, "values": {"refractive_index_at_long_wavelengths": 1.64, "electronic_permittivity": 2.69, "refractive_index_at_589_nm": 1.67, "refractive_index_at_589_nm_by_polarisation": {"nearly perpendicular to the bc plane": 1.66, "along b": 1.67, "at 3° from c": 1.68}, "birefringence_at_long_wavelengths": 0.019, "birefringence_at_589_nm": 0.018, "abbe_number": 32, "onset_of_direct_absorption_at_1_per_μm_eV": 5.12, "onset_above_band_gap_eV": 0.19, "onset_of_direct_absorption_at_10_per_μm_eV": 5.34, "direct_absorption_at_589_nm_per_μm": 0, "efficiency_of_an_ideal_solar_cell_0.5_μm_thick_by_direct_absorption_percent": 0.0}, "ground_state": {"method": "r²SCAN", "program": "dft", "energy_above_hull_meV_per_atom": 79, "magnetic_order": "none"}, "notes_on_the_results": {"notes": ["Every transition is moved up by 0.69 eV, which makes the least direct gap 5.03 eV, as in HSE06. The band gap in HSE06 is 4.93 eV, and without phonons nothing is absorbed between the two.", "The transition across r²SCAN's least direct gap, at the zone-boundary point k = (0, 0, 0.5), is forbidden or nearly so: its Kane energy 2|p|²/m is under 0.01 eV. The first transition at that point whose mean Kane energy is 1 eV or more lies 0.44 eV higher.", "Some polarisation reaches 1 per μm at 5.09 eV, and at 5.40 eV all of them do, a spread of 0.31 eV. The first polarisation lies along b and the last at 3° from c, 90° apart.", "Up to 12 eV, the mean ε₂, smoothed by 0.1 eV, has peaks of 2.2 at 6.0 eV and 2.7 at 7.4 eV.", "Spin–orbit coupling, which is left out, narrows the least direct gap by 0.12 eV, and may move the onsets by as much."]}, "run_times": {"this_property": ["HSE06 single point with band energies (11 atoms, 3×3×3 k-mesh, bands at 7 k-points): 17 s on 16 vCPUs (Intel Xeon).", "r²SCAN single point with independent-particle optics (11 atoms, 80 k-points, 103 bands, k·p interpolation between the k-points): 98 s on 4 vCPUs (Intel Xeon).", "r²SCAN single point with independent-particle optics (11 atoms, 80 k-points, 1 k-point for the optics, 26 empty bands): 33 s on 4 vCPUs (Intel Xeon).", "Together these used 13 vCPU-minutes."]}}